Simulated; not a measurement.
{"formula": "Sc3Cu4Si4", "space_group": "Immm", "property": "electric field gradients and quadrupole couplings", "method": {"name": "r²SCAN", "program": "dft", "known_error": "In our tests on 74 crystals, 83 quadrupole couplings of various elements lay typically 10% from the measured ones, and within 25% four times in five, though small ones can be far off."}, "notes": ["The gradients are for atoms at rest. Vzz is the tensor's principal value of largest size. A coupling is the size of eQVzz/h, for the isotope's tabulated quadrupole moment Q (Stone, IAEA, INDC(NDS)-0833, 2021). A site's number counts its element's sites in the structure's order."], "structure": {"cell": {"a": 3.942, "b": 6.388, "c": 13.025}, "sites": [["Sc", "2a", 0, 0, 0], ["Sc", "4j", 0.5, 0, 0.3734], ["Cu", "8l", 0, 0.306, 0.3282], ["Si", "4h", 0, 0.187, 0.5], ["Si", "4i", 0, 0, 0.2167]], "relaxed_in": "r²SCAN", "starting_structure": "a calculated one from the Materials Project"}, "values": {"sites": {"Sc1": {"Vzz_1e21_V_per_m2": 1.54, "asymmetry": 0.04, "isotope": "45Sc", "quadrupole_coupling_size_MHz": 8.21, "highest_NQR_line_MHz": 1.76}, "Sc2": {"Vzz_1e21_V_per_m2": 1.66, "asymmetry": 0.28, "isotope": "45Sc", "quadrupole_coupling_size_MHz": 8.83, "highest_NQR_line_MHz": 1.88}, "Cu": {"Vzz_1e21_V_per_m2": -1.89, "asymmetry": 0.54, "Vzz_axis": "at 47° to its shortest bond (to Si)", "isotope": "63Cu", "quadrupole_coupling_size_MHz": 10.1, "highest_NQR_line_MHz": 5.27}, "Si1": {"Vzz_1e21_V_per_m2": 1.94, "asymmetry": 0.1}, "Si2": {"Vzz_1e21_V_per_m2": 2.58, "asymmetry": 0.34}}}, "ground_state": {"method": "r²SCAN", "program": "dft", "energy_above_hull_meV_per_atom": 0, "magnetic_order": "none"}, "notes_on_the_results": {"notes": ["By Löwdin's projections, Cu's d orbitals hold 9.69 electrons, and dxy + dx²−y² − (dxz + dyz)/2 − dz² is +0.02, with z along the axis of Vzz. These counts move charge from anions to cations, so they compare only between sites with like neighbours, and to about 0.03 electron. A positive imbalance makes Vzz more positive, but uneven p orbitals, which aren't counted, often outweigh it.", "At Sc1, Sc2, Si1 and Si2, a coarser mesh of k-points may change the gradient by up to a quarter, or by 0.04 × 10²¹ V/m² where it is small."]}, "run_times": {"this_property": ["r²SCAN single point with electric field gradients (11 atoms, 1,280 k-points): 22 s on 16 vCPUs (AMD EPYC).", "r²SCAN single point with electric field gradients (11 atoms, 512 k-points): 21 s on 4 vCPUs (AMD EPYC).", "r²SCAN single point (11 atoms, 512 k-points): 26 s on 4 vCPUs (AMD EPYC).", "Together these used 9.0 vCPU-minutes."]}}